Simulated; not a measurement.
{"formula": "FeRhPd2", "space_group": "Pmmn", "property": "Bader charges", "method": {"name": "r²SCAN, with Bader's analysis of the density", "program": "our DFT code", "known_error": "In our tests on over 100 crystals, our DFT code's and VASP's mean charges of an element differed by 0.01 e in the median, and by about 0.3 e at most, in perchlorates, where our DFT code's match a calculation with all the electrons."}, "notes": ["A Bader charge is not an oxidation state: in a salt it's usually smaller, and in an alloy it also counts how the atoms share the space.", "Our own script averages the atoms' charges, and gives any maximum of the density on a bond between two like atoms of a non-metal or metalloid to those atoms.", "Electrons between the atoms, as in an electride, count as an atom's unless the density has a maximum there.", "The remaining notes are on the crystal's structure and ground state.", "r²SCAN puts the magnetic metals Cr, Fe and Co too low in energy beside many of their compounds, so one that has been made can seem unstable, most of all where that element is among its competing phases.", "r²SCAN can give a metal moments that are too large, or that the real one lacks, and can choose the wrong order."], "caution": "The crystal's structure or ground state is in some doubt; see the notes after the results.", "values": {"mean_charges_e": {"Fe": 0.79, "Rh": -0.2, "Pd": -0.29}, "mean_basin_volumes_Å3": {"Fe": 10.6, "Rh": 15.4, "Pd": 15.3}}, "structure": {"origin_choice": 2, "cell": {"a": 4.397, "b": 5.395, "c": 4.774}, "sites": [["Fe", "2a", 0.25, 0.25, 0.1582], ["Rh", "2b", 0.25, 0.75, 0.1598], ["Pd", "4e", 0.25, 0.001, 0.6665]], "relaxed_in": "r²SCAN", "starting_structure": "a calculated one from the Alexandria database"}, "ground_state": {"method": "r²SCAN", "program": "our DFT code", "energy_above_hull_meV_per_atom": 74, "magnetic_order": "ferromagnetic"}, "notes_on_the_results": {"notes": ["The remaining notes are on the crystal's structure and ground state.", "The ground state leaves out spin–orbit coupling, which is strong on Rh, and can change or remove the moments, and with them the order and any gap."]}, "run_times": {"this_property": ["Our DFT code, r²SCAN single point with Bader charges (8 atoms, 784 k-points, spin-polarised): 73 s on 16 vCPUs (Intel Xeon)."]}}